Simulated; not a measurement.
{"formula": "Na2CaP4O12", "space_group": "P4/nbm", "property": "elastic stiffness", "method": {"name": "r²SCAN, from the stresses under strains of about 1% with the atoms relaxed, at 0 K", "program": "dft", "known_error": "In our tests of r²SCAN on semiconductors and insulators without moments, the bulk modulus was typically 6% from the measured one (167 crystals), and the shear modulus 4%, mostly too high (57)."}, "notes": ["The constants are the independent ones, in Voigt's notation, with x along a and y in the plane of a and b.", "The first three moduli are a polycrystal's, as Hill's means of Reuss's and Voigt's bounds, and they give the sound speeds and the Debye temperature. The hydrostatic bulk modulus is a single crystal's, in the limit of zero pressure. The minimum conductivity is Cahill's estimate of what vibrations alone would carry in the same solid fully disordered, at high temperature, and isn't the crystal's.", "An elastically stable crystal can still have unstable vibrations.", "The remaining notes are on the crystal's structure and ground state.", "The gap in r²SCAN is typically 20 to 30% too narrow, by our tests."], "structure": {"origin_choice": 2, "cell": {"a": 9.645, "c": 4.95}, "sites": [["Na", "4e", 0, 0, 0], ["Ca", "2a", 0.25, 0.25, 0], ["P", "8l", 0.5319, 0.25, 0.5], ["O", "8m", 0.1369, 0.8631, 0.3712], ["O", "16n", 0.0436, 0.1889, 0.2672]], "relaxed_in": "r²SCAN", "starting_structure": "a measured one from the Crystallography Open Database"}, "values": {"bulk_modulus_GPa": 68.9, "shear_modulus_GPa": 43.6, "young_modulus_GPa": 108, "poisson_ratio": 0.24, "elastically_stable": true, "elastic_constants_GPa": {"C11": 127, "C12": 54.4, "C13": 37.4, "C33": 112, "C44": 39.7, "C66": 64.8}, "density_g_per_cm3": 2.9, "hydrostatic_bulk_modulus_GPa": 68.5, "bulk_modulus_bounds_GPa": [68.5, 69.3], "shear_modulus_bounds_GPa": [42.7, 44.6], "universal_anisotropy_index": 0.24, "bulk_over_shear_modulus": 1.58, "young_moduli_along_x_y_z_GPa": [98.6, 98.6, 97.0], "linear_compressibilities_along_x_y_z_per_TPa": [4.28, 4.28, 6.04], "longitudinal_sound_speed_km_per_s": 6.62, "transverse_sound_speed_km_per_s": 3.88, "mean_sound_speed_km_per_s": 4.3, "debye_temperature_K": 557, "minimum_lattice_thermal_conductivity_W_per_m_K": 1.5}, "ground_state": {"method": "r²SCAN", "program": "dft", "energy_above_hull_meV_per_atom": 0, "magnetic_order": "none"}, "run_times": {"this_property": ["r²SCAN relaxation in a fixed cell for the elastic constants, 5 runs (38 atoms, 54 k-points): from 13 s (2 steps) to 45 s (6 steps) on 16 vCPUs (AMD EPYC), summing to 2.6 min."]}}